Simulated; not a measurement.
{"series": "Scattering at the faces of NiAl (CsCl type), with about 4 Cl atoms on each nm², laid at random and annealed", "what_changes": "the face", "about": "These values are gathered from the members' own records, and the series may have further members that aren't given here. A pair of members is compared in the methods that have both. The methods disagree on it if two put it in opposite orders, each by more than any stated margin, and it's otherwise too close to tell if one is within that margin. Signs are counted likewise. A percentage is null where the mean size is within the margin. Agreement between methods doesn't show that they're right.", "quantities": [{"quantity": "drift_lost", "methods_and_checks": ["Plane-wave PAW DFT in the DFT code gave the probabilities with which the face reflects each Bloch state at the Fermi level of a half-infinite crystal into each other one. Boltzmann's equation then gave what that costs a current along the face, with the crystal's own band velocities and one mean free path for all states. Nothing is fitted. Structures were relaxed in r²SCAN (with rVV10 under a sheet), in cells about 1 nm wide, but for steps and ordered layers. A learned potential first relaxed any defects and roughness, and annealed or melted any cover that was laid at random, which may have ordered. All methods share those structures. Faces and their endings were chosen by their geometry, and not by their energies. drift_lost is 0 for a face that keeps every electron's velocity along it, and 1 for a diffuse one, and it passes 1 where electrons are turned back. One minus it is the specularity that gives a thick film the same resistivity under Fuchs' boundary condition on this crystal's own Fermi surface. That isn't the one that the free-electron formula would fit, nor the share that keeps its wavevector. The added resistivity times the thickness is for one such face on a film that is much thicker than the mean free path, and doesn't depend on that path. Both are means over the current's directions in the face, unless one is named. A point defect's cross-section is the rise in drift_lost over the flat bare face's, times the area for each defect. The atoms are frozen. Left out are roughness on scales beyond the cell, any conduction by surface states or by a covering layer itself, collisions while an electron lingers at the face, and a thin film's own quantised bands. This method missed its lab check. The main method differed from 14 measured rises in resistivity of thin single-crystal films, of 6 elemental metals, by a factor of 1.8 on average (all too low), with a guessed roughness or cover and the other face diffuse. In the one magnet it was over fourfold too low. It differed from 12 measured effects of covering or roughening a face by a factor of 2.0 on average, and on differences between one metal's covers did hardly better than predicting none. Nearly all of those measurements are from one laboratory. No compound has a firm check. Earlier calculations of scattering at faces missed too. For adsorbates in eight small cells, a cutoff of 570 eV, a thicker slab and a denser self-consistent mesh each moved drift_lost by at most 1.5%, four times the summed k-points by at most 3% (but one bare face's by 7%), and a deeper and finer relaxation by at most 6%. Cells 1.5 times as wide moved it by at most 3% for four rough faces and by +13% for an oxidised one, and raised four lone adsorbates' cross-sections by 0 to 23%. A smearing of 0.2 eV can itself change a face's reflections. Quantum wave packets, in tight-binding models fitted to DFT, were run on wide unrelaxed films 4 to 10 nm thick, with a lifetime of 15 fs. Their rise over the bulk's resistivity was the following multiple of this model's for the same finite film: 1.07 to 1.4 for rough Cu(111) and Cu(100), 1.4 to 1.6 for rough Rh(111), 1.6 to 2.4 for rough Mo(100), 0.8 to 0.9 for flat Cu(111), 1.2 to 1.3 for flat Rh(111), and 1.6 to 1.9 for flat Mo(100). On flat Cu(100) they gave a rise of 2 to 4%, where this model gives under 0.5%."], "members": [{"member": "NiAl(100), ending in Al", "r²SCAN": 0.291, "PBEsol": 0.286, "LAK": 0.302}, {"member": "NiAl(110)", "r²SCAN": 0.636, "PBEsol": 0.629, "LAK": 0.639}], "agreement": {"margin": 0.02, "all methods": {"on_each_member's_sign": {"agree": 2, "disagree": 0}, "on_each_pair's_order": {"agree": 1, "disagree": 0}}, "PBEsol against r²SCAN": {"on_each_member's_sign": {"agree": 2, "disagree": 0}, "on_each_pair's_order": {"agree": 1, "disagree": 0}, "mean_difference": -0.006, "mean_absolute_difference_as_percent_of_the_mean_size": 1.3, "mean_absolute_difference_in_changes_between_members_as_percent_of_their_mean_size": 0.6}, "LAK against r²SCAN": {"on_each_member's_sign": {"agree": 2, "disagree": 0}, "on_each_pair's_order": {"agree": 1, "disagree": 0}, "mean_difference": 0.007, "mean_absolute_difference_as_percent_of_the_mean_size": 1.5, "mean_absolute_difference_in_changes_between_members_as_percent_of_their_mean_size": 2.3}}}, {"quantity": "one face's added resistivity times the film's thickness, in µΩ cm nm", "methods_and_checks": ["Plane-wave PAW DFT in the DFT code gave the probabilities with which the face reflects each Bloch state at the Fermi level of a half-infinite crystal into each other one. Boltzmann's equation then gave what that costs a current along the face, with the crystal's own band velocities and one mean free path for all states. Nothing is fitted. Structures were relaxed in r²SCAN (with rVV10 under a sheet), in cells about 1 nm wide, but for steps and ordered layers. A learned potential first relaxed any defects and roughness, and annealed or melted any cover that was laid at random, which may have ordered. All methods share those structures. Faces and their endings were chosen by their geometry, and not by their energies. drift_lost is 0 for a face that keeps every electron's velocity along it, and 1 for a diffuse one, and it passes 1 where electrons are turned back. One minus it is the specularity that gives a thick film the same resistivity under Fuchs' boundary condition on this crystal's own Fermi surface. That isn't the one that the free-electron formula would fit, nor the share that keeps its wavevector. The added resistivity times the thickness is for one such face on a film that is much thicker than the mean free path, and doesn't depend on that path. Both are means over the current's directions in the face, unless one is named. A point defect's cross-section is the rise in drift_lost over the flat bare face's, times the area for each defect. The atoms are frozen. Left out are roughness on scales beyond the cell, any conduction by surface states or by a covering layer itself, collisions while an electron lingers at the face, and a thin film's own quantised bands. This method missed its lab check. The main method differed from 14 measured rises in resistivity of thin single-crystal films, of 6 elemental metals, by a factor of 1.8 on average (all too low), with a guessed roughness or cover and the other face diffuse. In the one magnet it was over fourfold too low. It differed from 12 measured effects of covering or roughening a face by a factor of 2.0 on average, and on differences between one metal's covers did hardly better than predicting none. Nearly all of those measurements are from one laboratory. No compound has a firm check. Earlier calculations of scattering at faces missed too. For adsorbates in eight small cells, a cutoff of 570 eV, a thicker slab and a denser self-consistent mesh each moved drift_lost by at most 1.5%, four times the summed k-points by at most 3% (but one bare face's by 7%), and a deeper and finer relaxation by at most 6%. Cells 1.5 times as wide moved it by at most 3% for four rough faces and by +13% for an oxidised one, and raised four lone adsorbates' cross-sections by 0 to 23%. A smearing of 0.2 eV can itself change a face's reflections. Quantum wave packets, in tight-binding models fitted to DFT, were run on wide unrelaxed films 4 to 10 nm thick, with a lifetime of 15 fs. Their rise over the bulk's resistivity was the following multiple of this model's for the same finite film: 1.07 to 1.4 for rough Cu(111) and Cu(100), 1.4 to 1.6 for rough Rh(111), 1.6 to 2.4 for rough Mo(100), 0.8 to 0.9 for flat Cu(111), 1.2 to 1.3 for flat Rh(111), and 1.6 to 1.9 for flat Mo(100). On flat Cu(100) they gave a rise of 2 to 4%, where this model gives under 0.5%."], "members": [{"member": "NiAl(100), ending in Al", "r²SCAN": 3.31, "PBEsol": 3.28, "LAK": 3.4}, {"member": "NiAl(110)", "r²SCAN": 8.81, "PBEsol": 8.65, "LAK": 8.89}], "agreement": {"margin": 0.3, "all methods": {"on_each_member's_sign": {"agree": 2, "disagree": 0}, "on_each_pair's_order": {"agree": 1, "disagree": 0}}, "PBEsol against r²SCAN": {"on_each_member's_sign": {"agree": 2, "disagree": 0}, "on_each_pair's_order": {"agree": 1, "disagree": 0}, "mean_difference": -0.095, "mean_absolute_difference_as_percent_of_the_mean_size": 1.6, "mean_absolute_difference_in_changes_between_members_as_percent_of_their_mean_size": 2.4}, "LAK against r²SCAN": {"on_each_member's_sign": {"agree": 2, "disagree": 0}, "on_each_pair's_order": {"agree": 1, "disagree": 0}, "mean_difference": 0.085, "mean_absolute_difference_as_percent_of_the_mean_size": 1.4, "mean_absolute_difference_in_changes_between_members_as_percent_of_their_mean_size": 0.2}}}]}